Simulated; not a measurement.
{"material": "amorphous Ge₂₁Sn₆Te₃₈Se₃₅", "nominal_atomic_percent": {"Ge": 21.0, "Se": 35.0, "Sn": 6.0, "Te": 38.0}, "how_its_cells_were_made": "A learned potential (a NEP) cooled 6 melts of about 100 atoms (starting temperature 1200 K) at 0.7 K/ps, under 0.3 GPa, and another, PET-MAD, annealed them. VASP, in r²SCAN+rVV10 without spin, then relaxed each glass's atoms and volume at 0 K. The melts were cooled under a load, which was chosen to bring six trial glasses near their measured densities. So fast a quench leaves more disorder than a real glass has, and the composition may really crystallise or unmix.", "cell": "Number 1 of 6. One cell's values scatter about the glass's.", "atoms_in_the_cell": {"Ge": 21, "Se": 35, "Sn": 6, "Te": 38}, "structure": {"method": "A learned potential's quench, last relaxed in r²SCAN+rVV10 by our DFT code.", "cubic_cell_side_angstrom": 14.855, "positions_angstrom": {"Ge": [[13.89, 11.83, 10.97], [11.07, 11.21, 8.75], [3.05, 4.42, 1.01], [12.24, 12.59, 3.15], [10.44, 7.52, 1.01], [1.3, 9.15, 12.42], [5.25, 6.05, 5.63], [12.62, 9.05, 3.53], [5.92, 10.22, 1.44], [8.61, 7.65, 13.36], [0.49, 0.16, 11.85], [8.64, 12.83, 2.1], [6.46, 6.09, 9.07], [13.74, 0.81, 2.54], [9.46, 8.29, 9.92], [3.56, 14.64, 6.5], [5.03, 1.66, 13.71], [3.3, 11.01, 7.45], [12.11, 4.32, 0.14], [7.65, 1.68, 10.54], [9.17, 14.38, 8.18]], "Se": [[13.05, 0.66, 11.49], [10.74, 12.0, 1.36], [12.59, 12.92, 9.33], [12.86, 12.08, 13.11], [12.62, 0.32, 0.47], [12.57, 6.61, 0.55], [4.74, 8.64, 0.06], [7.19, 8.7, 2.77], [3.71, 7.18, 4.17], [11.05, 3.71, 13.01], [13.61, 9.59, 1.48], [6.99, 8.43, 9.77], [4.39, 6.3, 7.87], [5.46, 4.7, 1.24], [12.26, 14.71, 4.19], [8.96, 0.55, 13.74], [8.69, 0.19, 2.81], [9.8, 6.63, 11.57], [2.08, 10.73, 14.06], [5.49, 10.76, 6.5], [7.97, 11.71, 4.06], [2.31, 1.86, 6.58], [9.89, 10.53, 10.71], [0.93, 14.51, 2.75], [9.94, 9.33, 14.39], [10.87, 3.48, 2.03], [12.16, 10.99, 4.89], [1.14, 12.95, 10.85], [8.67, 6.06, 0.3], [10.41, 8.13, 3.3], [5.09, 1.08, 1.1], [1.1, 0.02, 14.17], [4.71, 14.67, 4.37], [9.72, 12.32, 7.13], [4.05, 11.04, 2.66]], "Sn": [[4.04, 13.61, 0.2], [10.27, 1.18, 1.04], [0.19, 12.45, 14.34], [13.48, 3.15, 12.05], [5.29, 7.08, 2.13], [5.47, 12.22, 4.44]], "Te": [[12.98, 5.47, 10.53], [5.32, 2.41, 9.68], [10.64, 7.25, 7.7], [1.75, 8.95, 7.27], [7.05, 12.16, 0.07], [5.41, 3.45, 5.2], [0.85, 6.71, 13.34], [4.64, 14.42, 12.31], [1.81, 12.76, 6.25], [14.76, 12.05, 2.3], [3.26, 8.77, 10.68], [11.19, 1.22, 8.23], [6.24, 8.38, 12.4], [1.55, 2.25, 10.63], [2.24, 3.09, 3.16], [5.24, 14.28, 8.44], [14.35, 3.31, 3.13], [14.13, 7.39, 4.86], [9.58, 2.52, 5.54], [8.29, 5.07, 7.46], [11.77, 5.55, 5.26], [7.68, 3.5, 3.67], [4.13, 11.29, 9.91], [14.54, 3.46, 14.63], [14.14, 9.28, 10.69], [5.68, 4.83, 11.22], [7.53, 0.81, 6.64], [1.21, 9.57, 4.61], [9.79, 3.05, 9.77], [13.5, 3.93, 6.74], [3.15, 3.5, 13.37], [1.7, 6.68, 1.11], [14.78, 5.59, 8.5], [0.53, 1.19, 8.24], [7.57, 2.65, 13.07], [12.57, 9.33, 7.75], [7.59, 7.15, 5.72], [8.16, 13.99, 10.55]]}}, "density": {"method": "The volume that VASP's r²SCAN+rVV10 gave after the learned potential's quench.", "known_error": "It was about 4% under the measured density in 32 chalcogenide glasses and films.", "g_per_cm3": 4.99}, "thermal_conductivity": {"method": "Calculated by the harmonic theory of Allen and Feldman, in r²SCAN+rVV10 without spin, by our plane-wave PAW DFT code. That relaxed the cell's atoms again at its volume, to 0.003 eV/Å, and found its force constants by perturbation theory, at 300 eV and Γ. They were interpolated to 4×4×4 wavevectors, with the long-ranged forces of the Born charges. A mode's diffusivity sums its couplings to the others by the heat flux, and we gave that sum's delta function a Gaussian's standard deviation of 0.33 meV, which is four spacings of the lower half of the modes. The modes have Bose–Einstein statistics, and the structure is frozen at every temperature. Anharmonicity, the long free paths of sound waves, any electrons' heat and a film's interfaces are left out.", "known_error": "It usually reads low, and it failed its check on changes. For about 35 chalcogenide glasses and films at room temperature, it gave a median of about 0.75 of the measured value, and 0.6 to 1.15 for eight in ten. Most bulk selenides read about 0.7, as did Ge₂Sb₂Te₅, the best-measured film, while one laboratory's films and two Te-rich glasses mostly read high. It followed the changes among bulk Ge–Ga–Se glasses, but among like tellurides it did worse than assuming none. Other temperatures are unchecked, and many such glasses soften or crystallise below 600 K.", "cautions": ["Some of these results are doubtful; see the notes after them."], "at_300_k_w_per_m_k": 0.133, "along_x_y_and_z_at_300_k_w_per_m_k": [0.114, 0.156, 0.128], "by_temperature_w_per_m_k": {"100 K": 0.124, "150 K": 0.129, "200 K": 0.131, "250 K": 0.132, "300 K": 0.133, "400 K": 0.134, "500 K": 0.134, "600 K": 0.134}, "notes_on_the_results": {"cautions": ["In this cell, some interpolated modes away from Γ are imaginary, and are left out."]}}, "dielectric_response": {"method": "Perturbation theory in r²SCAN+rVV10 by our DFT code, on one shifted k-point, with the ions' part from the harmonic modes at Γ. One soft mode can dominate that part in a cell.", "known_error": "These weren't checked against measurements, and defect levels in a quenched cell's gap can inflate them. In 99 chalcogenide cells the electronic constant was a median 6% above that of a method in VASP, and the static one 9%. In this cell, the program warned that the k-points may be too few for this response.", "electronic_dielectric_constant": 10.9, "static_dielectric_constant": 20.9, "mean_born_charges_e": {"Ge": 2.36, "Se": -1.61, "Sn": 2.99, "Te": -0.3}}, "run_times": ["r²SCAN+rVV10 relaxation, perturbation theory with a field and Allen–Feldman sums in our DFT code (100 atoms): 2,745 s on 16 vCPUs (AMD EPYC)."]}